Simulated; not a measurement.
{"formula": "CeIn3", "space_group": "Pm-3m", "property": "relaxed structure and ground state", "method": {"name": "BEEF-vdW", "program": "VASP 6.6.1", "in_general": "The crystal is relaxed with density functional theory in VASP, a plane-wave PAW code, using BEEF-vdW, a nonlocal van der Waals functional that was trained on molecules, solids and surfaces, with spin. DFT starts from a learned potential's guess (PET-MAD or PET-OMat) where that lies near the starting structure, and from the starting structure too where the guess goes far. A few collinear magnetic orders are tried wherever a moment survives, and the relaxation keeps the starting symmetry unless such an order lowers it. All this is at 0 K, for perfectly ordered crystals, without zero-point energy, spin–orbit coupling or a Hubbard U. VASP gives the energies, forces and stresses, and our own optimiser moves the atoms and the cell, with the stress corrected for the finite cutoff."}, "notes": ["Ce's 4f electrons are in the valence. Functionals often place such levels poorly, and we haven't tested BEEF-vdW on them."], "structure": {"cell": {"a": 4.77}, "sites": [["Ce", "1a", 0, 0, 0], ["In", "3c", 0, 0.5, 0.5]], "relaxed_in": "BEEF-vdW", "starting_structure": "a measured one from the Crystallography Open Database", "before_relaxation": {"space_group": "Pm-3m", "cell": {"a": 4.691}, "sites": [["Ce", "1a", 0, 0, 0], ["In", "3c", 0, 0.5, 0.5]]}}, "values": {"volume_Å3_per_atom": 27.13, "density_g_per_cm3": 7.41, "formation_energy_eV_per_atom": -0.421, "band_gap_eV": 0.0, "magnetic_order": "antiferromagnetic", "net_spin_moment_μB_per_formula_unit": 0.0, "largest_atomic_spin_moment_μB": 1.01}, "measured": ["Measured at an unlisted temperature: a = 4.691 Å (Moshopoulou et al., Acta Crystallographica B, 2006; COD 2100455). The relaxed volume is 5.1% larger."], "notes_on_the_results": {"notes": ["Relaxed CeIn₃: space group Pm-3m, 4 atoms in the primitive cell, 27.13 Å³ per atom, 7.41 g/cm³", "Neighbours: Ce has 12 In at 3.37 Å [cuboctahedron]. In has 4 Ce at 3.37 Å and 8 In at 3.37 Å [cuboctahedron].", "Formation energy: −0.421 eV per atom, from fcc Ce (space group Fm-3m) and tetragonal In (space group I4/mmm).", "Magnetism: antiferromagnetic, with no net moment. Spins are opposed in 2/3 of the Ce–Ce pairs at 4.77 Å and in 2/3 at 6.75 Å. The spins form alternating (110) layers, 3.4 Å apart. The moments within atomic spheres, whose radii are about 0.4 of each atom's shortest bond and so grow with it, are Ce ±1.01 μB.", "This is the lowest state found from five collinear starts. On the structure relaxed from parallel spins, rougher runs with fewer k-points give the states these energies in meV per Ce, by the share of Ce–Ce pairs that are opposed: this order (2/3 at 4.77 Å), −5.6; 1/3 at 4.77 Å, −2.2; parallel, 0; all at 4.77 Å, +5.5. With the full k-points, and relaxed only where that promised a gain, this state lies 8.0 meV per Ce below parallel spins. This order promised next to none, so its structure is the one to which the parallel start relaxed. The list leaves out the state without moments, which lies at +122.", "Band gap (BEEF-vdW): none, so it is a metal. The density of states at the Fermi level, averaged over about 0.1 eV, is 2.24 per eV per atom."]}, "run_times": {"this_calculation": ["VASP, BEEF-vdW single point, 7 runs: from 32 s (4 atoms, 256 k-points, light settings) to 11 min (8 atoms, 512 k-points, spin-polarised) on 16 vCPUs, summing to 21 min.", "The learned potential PET-OMat, finite-difference Hessian to precondition DFT's relaxation, 3 runs (4 atoms): 9 to 14 s each on 4 vCPUs (AMD EPYC), summing to 32 s.", "VASP, BEEF-vdW relaxation, 3 runs (4 atoms, spin-polarised): from 2.4 min (256 k-points, 4 steps) to 4.5 min (11×11×11 k-mesh, 3 steps) on 16 vCPUs (Intel Xeon), summing to 11 min.", "VASP, BEEF-vdW single point with band energies (8 atoms, 512 k-points, bands at 77 k-points, spin-polarised): 12 min on 16 vCPUs (Intel Xeon).", "Together these used 12 vCPU-hours."]}}